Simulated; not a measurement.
{"formula": "Rb3SiF7", "space_group": "P4/mbm", "property": "infrared spectrum", "method": {"name": "r²SCAN, from the harmonic vibrations at Γ and the Born charges", "program": "dft", "known_error": "In our tests of r²SCAN on 200 measured infrared and Raman lines of 41 crystals, half of the frequencies were within 1.6% and nine in ten within 7%, soft ones worst, but no intensity was compared with a measurement."}, "notes": ["By symmetry, the optical modes are 4A1g + 3B1g + 4B2g + 5Eg, seen in Raman spectra alone; 6A2u + 12Eu, seen in infrared spectra alone; and 3A1u + 3A2g + 5B1u + B2u, seen in neither.", "Only a few kinds of bond are examined in naming a mode's motion, so it may also stretch others.", "The lines are at their harmonic, transverse frequencies. Stability away from Γ wasn't calculated. Intensities are areas, averaged over directions and for a mole of the formula as it's written. A relative one has the largest as 100, and is null where symmetry forbids the line. Brackets give the direction of the field that is absorbed. Only the main shares of the kinetic energy are given.", "The remaining notes are on the crystal's structure and ground state.", "The gap of a halide in r²SCAN is typically 25 to 35% too narrow, by our tests."], "values": {"infrared_active_lines": 18, "strongest_line_cm-1": 714, "its_intensity_km_per_mol": 1124, "total_intensity_km_per_mol": 2580, "highest_polar_longitudinal_frequency_cm-1": 783, "lines": [{"frequency_cm-1": 54, "symmetry": "Eu (⊥ c)", "relative_intensity": 2, "raman_active": false, "kinetic_energy": "Rb 81%, F 15%"}, {"frequency_cm-1": 58, "symmetry": "B1g", "relative_intensity": null, "raman_active": true, "kinetic_energy": "Rb 68%, F 32%"}, {"frequency_cm-1": 61, "symmetry": "A2g", "relative_intensity": null, "raman_active": false, "kinetic_energy": "F 99%", "motion": "turns SiF₆ groups"}, {"frequency_cm-1": 63, "symmetry": "Eu (⊥ c)", "relative_intensity": 1, "raman_active": false, "kinetic_energy": "Rb 95%"}, {"frequency_cm-1": 64, "symmetry": "A1u", "relative_intensity": null, "raman_active": false, "kinetic_energy": "Rb 96%"}, {"frequency_cm-1": 73, "symmetry": "A2u (∥ c)", "relative_intensity": 1, "raman_active": false, "kinetic_energy": "Rb 81%"}, {"frequency_cm-1": 76, "symmetry": "Eg", "relative_intensity": null, "raman_active": true, "kinetic_energy": "F 81%, Rb 19%", "motion": "turns SiF₆ groups"}, {"frequency_cm-1": 77, "symmetry": "B1u", "relative_intensity": null, "raman_active": false, "kinetic_energy": "Rb 66%, F 27%"}, {"frequency_cm-1": 78, "symmetry": "B1g", "relative_intensity": null, "raman_active": true, "kinetic_energy": "F 68%, Rb 32%", "motion": "turns SiF₆ groups"}, {"frequency_cm-1": 82, "symmetry": "Eu (⊥ c)", "relative_intensity": 1, "raman_active": false, "kinetic_energy": "Rb 81%, F 15%"}, {"frequency_cm-1": 89, "symmetry": "A1g", "relative_intensity": null, "raman_active": true, "kinetic_energy": "Rb 100%"}, {"frequency_cm-1": 92, "symmetry": "Eg", "relative_intensity": null, "raman_active": true, "kinetic_energy": "F 64%, Rb 36%", "motion": "turns SiF₆ groups"}, {"frequency_cm-1": 103, "symmetry": "Eu (⊥ c)", "relative_intensity": 0, "raman_active": false, "kinetic_energy": "F 61%, Rb 24%, Si 15%", "motion": "shifts SiF₆ groups"}, {"frequency_cm-1": 105, "symmetry": "Eg", "relative_intensity": null, "raman_active": true, "kinetic_energy": "F 54%, Rb 46%"}, {"frequency_cm-1": 105, "symmetry": "A2g", "relative_intensity": null, "raman_active": false, "kinetic_energy": "Rb 99%"}, {"frequency_cm-1": 115, "symmetry": "Eu (⊥ c)", "relative_intensity": 10, "raman_active": false, "kinetic_energy": "Rb 49%, F 42%"}, {"frequency_cm-1": 118, "symmetry": "B1u", "relative_intensity": null, "raman_active": false, "kinetic_energy": "F 55%, Rb 33%", "motion": "shifts SiF₆ groups"}, {"frequency_cm-1": 118, "symmetry": "B2g", "relative_intensity": null, "raman_active": true, "kinetic_energy": "Rb 100%"}, {"frequency_cm-1": 122, "symmetry": "A2u (∥ c)", "relative_intensity": 3, "raman_active": false, "kinetic_energy": "F 92%"}, {"frequency_cm-1": 123, "symmetry": "A1u", "relative_intensity": null, "raman_active": false, "kinetic_energy": "F 96%"}, {"frequency_cm-1": 135, "symmetry": "A2u (∥ c)", "relative_intensity": 14, "raman_active": false, "kinetic_energy": "Rb 51%, F 44%"}, {"frequency_cm-1": 152, "symmetry": "Eu (⊥ c)", "relative_intensity": 15, "raman_active": false, "kinetic_energy": "F 93%"}, {"frequency_cm-1": 184, "symmetry": "Eu (⊥ c)", "relative_intensity": 1, "raman_active": false, "kinetic_energy": "F 97%"}, {"frequency_cm-1": 256, "symmetry": "B2u", "relative_intensity": null, "raman_active": false, "kinetic_energy": "F 100%", "motion": "bends SiF₆ groups"}, {"frequency_cm-1": 258, "symmetry": "A1u", "relative_intensity": null, "raman_active": false, "kinetic_energy": "F 100%", "motion": "bends SiF₆ groups"}, {"frequency_cm-1": 259, "symmetry": "Eu (⊥ c)", "relative_intensity": 0, "raman_active": false, "kinetic_energy": "F 100%", "motion": "bends SiF₆ groups"}, {"frequency_cm-1": 270, "symmetry": "B1u", "relative_intensity": null, "raman_active": false, "kinetic_energy": "F 100%", "motion": "bends SiF₆ groups"}, {"frequency_cm-1": 278, "symmetry": "A2u (∥ c)", "relative_intensity": 0, "raman_active": false, "kinetic_energy": "F 100%", "motion": "bends SiF₆ groups"}, {"frequency_cm-1": 392, "symmetry": "B2g", "relative_intensity": null, "raman_active": true, "kinetic_energy": "F 100%", "motion": "bends SiF₆ groups"}, {"frequency_cm-1": 393, "symmetry": "B1g", "relative_intensity": null, "raman_active": true, "kinetic_energy": "F 100%", "motion": "bends SiF₆ groups"}, {"frequency_cm-1": 394, "symmetry": "A1g", "relative_intensity": null, "raman_active": true, "kinetic_energy": "F 100%", "motion": "bends SiF₆ groups"}, {"frequency_cm-1": 397, "symmetry": "Eg", "relative_intensity": null, "raman_active": true, "kinetic_energy": "F 100%", "motion": "bends SiF₆ groups"}, {"frequency_cm-1": 400, "symmetry": "A2g", "relative_intensity": null, "raman_active": false, "kinetic_energy": "F 100%", "motion": "bends SiF₆ groups"}, {"frequency_cm-1": 472, "symmetry": "Eu (⊥ c)", "relative_intensity": 9, "raman_active": false, "kinetic_energy": "F 81%, Si 19%", "motion": "bends SiF₆ groups"}, {"frequency_cm-1": 474, "symmetry": "Eu (⊥ c)", "relative_intensity": 4, "raman_active": false, "kinetic_energy": "F 83%, Si 16%", "motion": "bends SiF₆ groups"}, {"frequency_cm-1": 479, "symmetry": "Eg", "relative_intensity": null, "raman_active": true, "kinetic_energy": "F 100%", "motion": "stretches Si–F antisymmetrically"}, {"frequency_cm-1": 481, "symmetry": "B1u", "relative_intensity": null, "raman_active": false, "kinetic_energy": "F 79%, Si 21%", "motion": "bends SiF₆ groups"}, {"frequency_cm-1": 481, "symmetry": "A2u (∥ c)", "relative_intensity": 6, "raman_active": false, "kinetic_energy": "F 80%, Si 20%", "motion": "bends SiF₆ groups"}, {"frequency_cm-1": 484, "symmetry": "A1g", "relative_intensity": null, "raman_active": true, "kinetic_energy": "F 100%", "motion": "stretches Si–F antisymmetrically"}, {"frequency_cm-1": 503, "symmetry": "B2g", "relative_intensity": null, "raman_active": true, "kinetic_energy": "F 100%", "motion": "stretches Si–F antisymmetrically"}, {"frequency_cm-1": 653, "symmetry": "B2g", "relative_intensity": null, "raman_active": true, "kinetic_energy": "F 100%", "motion": "stretches Si–F symmetrically"}, {"frequency_cm-1": 654, "symmetry": "A1g", "relative_intensity": null, "raman_active": true, "kinetic_energy": "F 100%", "motion": "stretches Si–F symmetrically"}, {"frequency_cm-1": 714, "symmetry": "Eu (⊥ c)", "relative_intensity": 100, "raman_active": false, "kinetic_energy": "Si 61%, F 39%", "motion": "stretches Si–F antisymmetrically"}, {"frequency_cm-1": 717, "symmetry": "B1u", "relative_intensity": null, "raman_active": false, "kinetic_energy": "Si 62%, F 38%", "motion": "stretches Si–F antisymmetrically"}, {"frequency_cm-1": 718, "symmetry": "A2u (∥ c)", "relative_intensity": 58, "raman_active": false, "kinetic_energy": "Si 62%, F 38%", "motion": "stretches Si–F antisymmetrically"}, {"frequency_cm-1": 762, "symmetry": "Eu (⊥ c)", "relative_intensity": 3, "raman_active": false, "kinetic_energy": "Si 63%, F 37%", "motion": "stretches Si–F antisymmetrically"}]}, "structure": {"cell": {"a": 7.882, "c": 5.816}, "sites": [["Rb", "2a", 0, 0, 0], ["Rb", "4h", 0.1926, 0.6926, 0.5], ["Si", "2d", 0, 0.5, 0], ["F", "2b", 0, 0, 0.5], ["F", "4g", 0.1519, 0.6519, 0], ["F", "8k", 0.3929, 0.8929, 0.2076]], "relaxed_in": "r²SCAN", "starting_structure": "a measured one from the Crystallography Open Database"}, "ground_state": {"method": "r²SCAN", "program": "dft", "energy_above_hull_meV_per_atom": 0, "magnetic_order": "none"}, "notes_on_the_results": {"notes": ["The Born charges, as means over directions and each element's atoms, are 1.23 for Rb, 3.44 for Si and −1.02 for F. A line's dipole needn't follow from the mean Born charges, since their principal values run from −1.39 to −0.79 for F."]}, "run_times": {"this_property": ["r²SCAN DFPT Γ-point phonons, permittivity and Born charges with their ground state (22 atoms, 24 k-points, further k-points of its own for the field's response): 25 s on 16 vCPUs (AMD EPYC)."]}}